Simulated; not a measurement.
{"defect": "a dangling bond on Si, backed by three Si", "passivant": "CH₃", "place": "0.8 Å into the Si₀.₇₅Ge₀.₂₅ from interface 2, strained Si₀.₇₅Ge₀.₂₅(001) under SiO₂", "stack": "SiO₂ on strained Si₀.₇₅Ge₀.₂₅(001)", "series": ["one dangling bond's passivants (at H110, a dangling bond on Si, backed by three Si) in a stack of SiO₂ on strained Si₀.₇₅Ge₀.₂₅(001), by the passivant", "CH₃ on the dangling bonds in a stack of SiO₂ on strained Si₀.₇₅Ge₀.₂₅(001)"], "model": "The clean cell has 208 atoms and is 10.9 × 10.9 Å in the plane. It repeats 18 Å of Si₀.₇₅Ge₀.₂₅ and 12 Å of amorphous SiO₂, with no vacuum. In the plane the Si₀.₇₅Ge₀.₂₅ has r²SCAN's lattice constant of Si (a = 5.444 Å). The alloy is ordered, but its atoms that bond to the film's anions are all Si, and so are those that bear H. Its band edges are those of a 16-atom cell of another order, which in r²SCAN lay within 0.06 eV (about 10% of the gap) of the mean of six random 64-atom ones. The film is one small, fully bonded network of about 2.2 g/cm³, which stands in for the glass. The channel's atoms with one, two and three bonds to O number 2, 5 and 2 at interface 1, and 2, 5 and 0 at interface 2. The cell has the bonds of a model of SiO₂ on Si(001). That is one of 48 networks that were annealed by switching bonds under a model of springs, with six H atoms on chosen sorts of site. The learned potential PET-MAD relaxed the lowest, and r²SCAN chose among eight for a low energy, a clean gap, a small field in the channel and a usual density. The cell was aged until 47 anneals and pushes with PET-MAD proposed nothing that r²SCAN put 0.01 eV lower. r²SCAN then relaxed its atoms and its period. A real interface has many local structures, and this is only one. The disorder of so small a cell leaves a built-in field of about 0.5 V/nm in the film, in HSE06, which shifts its levels with depth. The alloy's order has two planes of pure Si and two of half Ge in turn, which a trend with depth will follow. The three planes beside interface 2 have no Ge.", "method": "Plane-wave PAW DFT in our DFT code, with waves that fade out about a cutoff of 510 eV and end at 561, the one k-point (¼, ¼, ¼) and 0.01 eV of Gaussian smearing. The meta-GGA r²SCAN and the screened hybrid HSE06 each relaxed all the atoms, at a fixed lattice. The learned potential PET-MAD, which knows no charge, relaxed 12 starts of the bare defect and 70 with the passivant, and proposed their forms. Rough neutral single points, and then the relaxed states' orbitals, suggested which charges could be stable with the Fermi level between about -1.6 and 2.5 eV on HSE06's scale below. No charge past ±4 was tried, nor past ±2 in a cell that differs from the clean one only by an O atom or an added H. r²SCAN relaxed the likeliest forms, and any that were built by rule, with the charge +1, 0 or −1 when bare and 0 with the passivant. In each charge that the passivated one held, it also relaxed any new form among the lowest two that another learned potential found from those forms and 32 or more distortions. For the passivated defect that search had two rounds, whose starts and forms are counted together, repeats included. The second had more and other distortions, and handed up to twice as many forms to r²SCAN. HSE06 relaxed the lowest of them, and further starts. Each charge's lowest state was then solved again with a free spin and a search for lower electronic states. A charge counts only if it stays at the defect, and its periodic images are removed by this study's own solution of Komsa and Pasquarello's model for layered dielectrics. The single points are only of the charges that HSE06 holds. So small a cell can't show a shallow level. A layer's band edges are calculated apart, in the same functional on a k-mesh, and lined up by the potential at its inner atoms. They are the bulk material's, and lack a thin layer's confinement, though a monolayer's are those of the lone sheet. A crystal's have r²SCAN's shift from spin–orbit coupling, which nothing else has, and a glass's lie in the tails of its bands. No energy has vibrations or temperature.", "known_errors": "Against 10 measured activation energies of H₂'s reaction with dangling bonds and of the H's loss, with zero-point terms, HSE06 was 0.35 eV off on average (16% of their size). That missed our marks, but beat predicting no change between like cases. The others' mean misses were: HISS 0.36 eV (17%), r²SCAN 0.39 eV (18%). At the Si and Ge of a channel, its barriers counted from H₂ in the gas were on average 0.33 eV too low (21%), and its energies to free an H atom 0.48 eV too high (18%). Some of the measured barriers count from H₂ dissolved in the oxide, which could move that first error by 0.1 eV (6%) either way. Those are all in Si, SiGe, SiC or SiO₂, and no other material's, passivant's or step's energy was checked. r²SCAN's anharmonic X–H stretches were on average 2.6% from 12 measured ones, some of them on free surfaces. That failed our check, as it did no better between like cases than predicting no change. Against 10 measured levels of dangling bonds at Si and SiC under SiO₂, HSE06 was 0.58 eV off on average (28% of the gap). That failed our check, as it did no better between like cases than predicting no change. On Si its +1/0 levels were on average 0.31 eV too low (28%), and its 0/−1 levels 0.13 eV too high (12%). On SiC those of a C adatom over a second-layer C, which may not be the measured centre, were 2.01 eV too high (62%). Against 46 measured levels of main-group defects in bulk crystals, placed in the middle of such stacks' channels, HSE06 gave a value for 43, and was 0.13 eV off on average (7% of the gap). That missed our marks, but beat predicting no change between like cases. Against 24 measured levels of transition metals placed likewise, HSE06 was 0.18 eV off on average (13% of the gap). That passed our check. Against 9 measured levels in insulators, which are less surely assigned, HSE06 gave a value for 7, and was 0.54 eV off on average (8% of the insulator's calculated gap), mostly too low. That missed our marks, but beat predicting no change between like cases. Against 36 measured valence offsets at insulators, HSE06 was 0.73 eV off on average (36% of their size), mostly too low. That missed our marks, but beat predicting no change between like cases. HSE06's isotropic hyperfine couplings were a median of 22% from 9 measured ones. That missed our marks, but beat predicting no change between like cases. A 4×4 k-mesh moved r²SCAN's formation energies of seven defects by up to 0.03 eV (about 1%) in a stack on Si that is 12 Å wide, and a Si vacancy's by 0.18 eV (about 5%) in one of 11 Å. The search for forms had one round unless the method says two, and it can miss a lower one, above all in a glass. After one round, a harder search put some charge over 0.1 eV lower in r²SCAN in 18 of 70 random defects, by 0.55 eV on average (19% of those formation energies) and up to 1.3. After two, a third round did so in 8 of 50 others, by 0.47 eV on average (23% of those formation energies) and up to 1.0. A state with fewer than two unpaired electrons had our DFT code's light search for lower electronic states, and its standard one lowered none of 180 such states. In 139 defects, VASP's r²SCAN levels on the same structures differed by 0.02 eV on average (0.8% of the first layer's HSE06 gap). In 73 cases drawn at random, a wider search from another seed found a passivated form over 0.1 eV lower in r²SCAN for 21, by up to 3.44 eV (74% of its binding energy). In 69 cases, VASP's r²SCAN binding energy on the same structures differed by 0.03 eV on average (0.5%).", "notes": ["The stack was built round an H atom at this site, so a larger passivant may have less room than one that was there as the insulator grew.", "In each charge the search preferred forms in which the passivant stays as a cap on that atom. One with other bonds can be lower.", "Bare: At a level outside the gap of Si₀.₇₅Ge₀.₂₅, one of the two charges would in time give its carrier to those bands. It stays at the defect here, since this thin cell's gap is wider or its own atoms hold it.", "With the passivant: No other charge was run, as no form had an orbital at the defect that could take one in that range. This cell can't show a shallow level.", "With the passivant: The defect may have further levels in its own layer's wider gap, since a charge whose orbital lies in the bands of Si₀.₇₅Ge₀.₂₅ can't be kept on it here.", "With the passivant: In charge 0 it lies 0.8 Å into the amorphous SiO₂ from interface 2, strained Si₀.₇₅Ge₀.₂₅(001) under SiO₂."], "conventions": "Edges, levels and orbitals count from each functional's own valence edge of Si₀.₇₅Ge₀.₂₅, where that layer comes nearest to the bare defect. A built-in field makes that edge vary with depth, which moves any energy that changes the charge. A binding energy is what it takes to remove the passivant, and a reaction energy is negative where passivation gives energy off. A solid element has its r²SCAN structure, a dense k-mesh, and no spin unless it's Cr, Mn, Fe, Co or Ni. An energy at an edge or at mid-gap has the Fermi level there in Si₀.₇₅Ge₀.₂₅, and each defect in its lowest held charge. Atoms keep their numbers in the clean stack, added ones follow those, and z runs across the layers. Each near atom is at its periodic image nearest the defect, so a bond may cross the cell's edge. An IAO charge is an atom's charge in our DFT code's intrinsic atomic orbitals.", "band_edges_eV": {"HSE06": {"Si₀.₇₅Ge₀.₂₅": {"valence": 0.0, "conduction": 0.91}, "amorphous SiO₂": {"valence": -4.39, "conduction": 3.08}}, "HISS": {"Si₀.₇₅Ge₀.₂₅": {"valence": 0.0, "conduction": 1.17}, "amorphous SiO₂": {"valence": -4.91, "conduction": 3.64}}, "TASK": {"Si₀.₇₅Ge₀.₂₅": {"valence": 0.0, "conduction": 0.84}, "amorphous SiO₂": {"valence": -4.13, "conduction": 4.37}}, "r²SCAN": {"Si₀.₇₅Ge₀.₂₅": {"valence": 0.0, "conduction": 0.57}, "amorphous SiO₂": {"valence": -3.77, "conduction": 2.59}}, "G₀W₀ from HSE06, in the bulk crystal, on HSE06's scale, with no like correction to the defect's levels": {"known_error": "G₀W₀'s edges aren't shown to be better than the hybrids'. It has no vertex terms or vibrations, its gap of Si is 1.41 eV, or 26% over the 1.12 measured at room temperature, and a start from r²SCAN made seven crystals' gaps 6 to 15% narrower.", "Si₀.₇₅Ge₀.₂₅": {"valence": -0.55, "conduction": 0.63}}}, "binding_energy_eV": {"against a free CH₃ radical": {"with both in charge 0": {"HSE06": 2.34, "HISS": 2.41, "r²SCAN": 2.35}, "at the valence edge": {"HSE06": 2.34, "HISS": 2.41, "r²SCAN": 2.35}, "at mid-gap": {"HSE06": 2.34, "HISS": 2.41, "r²SCAN": 2.35}, "at the conduction edge": {"HSE06": 2.11, "HISS": 2.23, "r²SCAN": 2.21}}}, "reaction_energy_at_mid-gap_eV": {"exchanging atoms with graphite and H₂ molecules": {"HSE06": -1.23, "HISS": -1.41, "r²SCAN": -1.24}, "from CH₄, giving off 1/2 H₂": {"HSE06": 0.14, "HISS": 0.04, "r²SCAN": 0.0}}, "effect on the gap of Si₀.₇₅Ge₀.₂₅": {"bare, it has a deep level in the gap; with the passivant, it is neutral across the gap": ["HSE06", "HISS", "r²SCAN"]}, "lowest_held_charges_as_the_Fermi_level_rises_through_that_gap": {"bare": {"HSE06": ["0", "−1"], "HISS": ["0", "−1"], "TASK": ["0", "−1"], "r²SCAN": ["0", "−1"]}, "passivated": {"HSE06": ["0"], "HISS": ["0"], "r²SCAN": ["0"]}}, "charge_transition_levels_eV": {"bare": {"+1/0": {"HSE06": -0.31, "HISS": -0.24, "TASK": -0.58}, "0/−1": {"HSE06": 0.68, "HISS": 1.0, "TASK": 0.53, "r²SCAN": 0.44}}, "passivated": "No deep level was found."}, "agreement_of_the_functionals": {"spread_of_the_binding_energy_at_mid-gap": "0.07 eV, or 3% of HSE06's binding energy", "all_give_the_reaction_with_the_elements_one_sign": true, "all_give_one_effect_on_the_gap": true}, "bare_at_mid-gap_in_HSE06": [{"charge": "0", "net_spin_moment_mu_B": 1, "atoms": [{"atom": "Si7", "bonds_angstrom": {"Si15": 2.346, "Si16": 2.351, "Si8": 2.411}, "bond_angles_degrees": [109.3, 109.7, 110.1], "iao_charge": -0.02, "iao_charge_in_the_clean_stack": 0.1}], "largest_move_of_a_host_atom_angstrom": {"within 5 Å": 0.09, "beyond": 0.06}, "hirshfeld_spins": {"Si7": 0.56}, "hyperfine_couplings_MHz": [{"atom": "Si7", "isotope": "Si-29", "isotropic": -278.1, "principal_values": [-415.8, -210.5, -208.0]}, {"atom": "Si23", "isotope": "Si-29", "isotropic": -43.3, "principal_values": [-47.4, -42.2, -40.4]}, {"atom": "Si24", "isotope": "Si-29", "isotropic": -38.6, "principal_values": [-42.5, -37.6, -35.8]}, {"atom": "Si8", "isotope": "Si-29", "isotropic": -15.1, "principal_values": [-25.7, -10.8, -8.6]}], "localised_orbitals": [{"eV": -0.5, "spin": "up", "filling": 1.0, "share_on_the_near_atoms": 0.47, "largest_shares": {"Si7": 0.24}}, {"eV": 0.91, "spin": "down", "filling": 0.0, "share_on_the_near_atoms": 0.67, "largest_shares": {"Si7": 0.34, "Si8": 0.06}}], "included_correction_for_periodic_images_eV": 0.0}], "passivated_in_HSE06": [{"charge": "0", "net_spin_moment_mu_B": 0, "atoms": [{"atom": "C209", "bonds_angstrom": {"H210": 1.079, "H212": 1.082, "H211": 1.085, "Si7": 1.858}, "bond_angles_degrees": [104.4, 105.7, 107.1, 111.9, 112.7, 114.2], "iao_charge": -0.76}, {"atom": "H210", "bonds_angstrom": {"C209": 1.079}, "iao_charge": 0.17}, {"atom": "H211", "bonds_angstrom": {"C209": 1.085}, "iao_charge": 0.19}, {"atom": "H212", "bonds_angstrom": {"C209": 1.082}, "iao_charge": 0.19}, {"atom": "Si7", "bonds_angstrom": {"C209": 1.858, "Si15": 2.362, "Si16": 2.379, "Si8": 2.419}, "bond_angles_degrees": [92.0, 108.0, 108.4, 108.4, 110.5, 128.0], "iao_charge": 0.3, "iao_charge_in_the_clean_stack": 0.1}], "new_bonds_angstrom": {"Si7–C209": 1.86, "C209–H210": 1.08, "C209–H211": 1.08, "C209–H212": 1.08}, "largest_move_of_a_host_atom_angstrom": {"within 5 Å": 0.25, "beyond": 0.26}, "included_correction_for_periodic_images_eV": 0.0, "near_atoms_angstrom": {"C209": [-0.03, -0.02, -0.15], "H211": [0.08, 1.05, -0.29], "H212": [0.74, -0.48, -0.75], "H210": [-1.02, -0.29, -0.48], "Si7": [0.24, -0.27, 1.67], "O185": [2.21, 1.91, 0.15], "Si8": [1.97, 1.43, 1.73], "O186": [-0.27, -2.66, -1.43], "O170": [-0.95, 2.33, -1.84], "O167": [-2.49, -1.17, -1.74], "O175": [-2.07, -2.56, 0.46], "Si15": [-1.68, 0.48, 2.83], "Si128": [-1.84, -2.53, -1.15], "O146": [2.32, -1.94, -1.46], "O161": [-2.68, 2.25, 0.14], "O159": [0.11, 0.46, -3.54], "Si120": [-1.69, 3.21, -0.7], "Si16": [1.06, -2.21, 2.78], "Si116": [1.13, -2.77, -2.22], "Si140": [-0.97, 1.65, -3.32], "O155": [-0.61, 3.91, 0.27], "O194": [0.92, -2.08, -3.67], "Si130": [-3.32, -0.28, -2.82], "Si23": [-0.43, 1.84, 4.28], "Si24": [2.43, -0.94, 4.21]}}], "hydrogen's_vibrations_in_r²SCAN": {"charge": "0", "stretches_with_only_that_bond's_atoms_moving_per_cm": [{"bond": "C209–H212", "length_angstrom": 1.083, "with_H": {"harmonic": 3176, "anharmonic_fundamental": 3065}, "with_D": {"harmonic": 2332, "anharmonic_fundamental": 2271}}]}, "binding_energy_in_a_second_code_eV": {"about": "r²SCAN single points on the same structures, against a free CH₃ radical, with both cells in charge 0 and no correction for their images.", "VASP 6.6.1": 2.36, "our DFT code": 2.35}, "run_times": ["r²SCAN relaxation in our DFT code, 10 runs (207 to 208 atoms): 37 to 139 s each on 16 vCPUs (AMD EPYC).", "search of the defect's forms with the learned potential PET-MAD, 3 runs (207 to 211 atoms): 106 to 443 s each on 16 vCPUs (AMD EPYC).", "r²SCAN single point with a search for lower states in our DFT code, 6 runs (207 to 208 atoms): 78 to 236 s each on 16 vCPUs (AMD EPYC).", "r²SCAN rough single points on the proposed forms in our DFT code, 3 runs (207 to 211 atoms): 39 to 91 s each on 16 vCPUs (AMD EPYC, AMD EPYC 9755).", "HSE06 relaxation in our DFT code, 3 runs (207 to 208 atoms): 174 to 420 s each on 16 vCPUs (AMD EPYC).", "HSE06 single point with a search for lower states in our DFT code, 2 runs (208 to 211 atoms): 34 to 36 s each on one H100.", "HSE06 relaxation in our DFT code (207 atoms): 17 s on one H200.", "HSE06 single point with a search for lower states in our DFT code, 3 runs (207 atoms): 27 to 39 s each on one H200.", "HISS single point with a search for lower states in our DFT code, 4 runs (207 to 208 atoms): 49 to 67 s each on one H200.", "TASK single point with a search for lower states in our DFT code, 4 runs (207 to 208 atoms): 84 to 272 s each on 16 vCPUs (AMD EPYC).", "r²SCAN relaxation in our DFT code, 8 runs (211 atoms): 11 to 16 s each on one H100.", "relaxations with a learned potential, and not DFT, 2 runs (211 atoms): 6 to 15 s each on one shared H100.", "r²SCAN single point with a search for lower states in our DFT code (211 atoms): 12 s on one H100.", "HSE06 relaxation in our DFT code (211 atoms): 47 s on one H100.", "HISS single point with a search for lower states in our DFT code (211 atoms): 46 s on one H100.", "r²SCAN displacements of hydrogen in our DFT code (211 atoms): 290 s on 16 vCPUs (Intel Xeon 6975P-C)."]}